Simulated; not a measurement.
{"formula": "C20H14N2O2", "space_group": "P-1", "property": "point defect", "of": {"defect": "O vacancy", "site": ["O", "2i", 0.4048, 0.9165, 0.674]}, "method": {"name": "HSE06 supercell at one k-point, with the atoms held where r²SCAN+rVV10 left them after a search in PBEsol, and corrected for its size", "program": "VASP 6.6.1, with our DFT code for the band gap and the permittivities, and pydefect 0.10.1 for the correction", "known_error": "Seven anion vacancies' levels were 0.5 eV from measured ones on average."}, "notes": ["VASP then ran HSE06 on one of the defect's structures and on the perfect cell, with the atoms held. Those are the states that were stable in r²SCAN or might become so, and the hybrid hasn't tested any other charge. The valence-band top is the perfect cell's highest level, moved by r²SCAN's step from its k-point to the true top, and the gap of 2.6 eV is HSE06's by our DFT code.", "Only the nearest neighbours are listed, so longer bonds may be left out."], "caution": "Some of these results are doubtful; see the notes after them.", "structure": {"cell": {"a": 5.79, "b": 8.641, "c": 14.872, "alpha": 74.18, "beta": 80.84, "gamma": 81.81}, "sites": [["C", "2i", 0.0065, 0.2433, 0.3173], ["C", "2i", 0.0254, 0.8387, 0.7533], ["C", "2i", 0.0552, 0.7647, 0.5233], ["C", "2i", 0.0635, 0.0219, 0.8786], ["C", "2i", 0.0952, 0.2975, 0.6312], ["C", "2i", 0.1114, 0.778, 0.358], ["C", "2i", 0.1157, 0.505, 0.1361], ["C", "2i", 0.1424, 0.0494, 0.1144], ["C", "2i", 0.148, 0.3171, 0.465], ["C", "2i", 0.1588, 0.1403, 0.1761], ["C", "2i", 0.173, 0.361, 0.3027], ["C", "2i", 0.1853, 0.8109, 0.4336], ["C", "2i", 0.1838, 0.6095, 0.0504], ["C", "2i", 0.2246, 0.3434, 0.5443], ["C", "2i", 0.2288, 0.9181, 0.7445], ["C", "2i", 0.251, 0.4678, 0.2112], ["C", "2i", 0.2479, 1.005, 0.8093], ["C", "2i", 0.3926, 0.6803, 0.0374], ["C", "2i", 0.4557, 0.548, 0.1982], ["C", "2i", 0.4736, 0.3493, 0.8894], ["H", "2i", 0.0478, 0.5481, 0.8533], ["H", "2i", 0.0757, 0.095, 0.9261], ["H", "2i", 0.0748, 0.6371, -0.0059], ["H", "2i", 0.1509, 0.3216, 0.6918], ["H", "2i", 0.2103, 0.8127, 0.2886], ["H", "2i", 0.2901, 0.0308, 0.0623], ["H", "2i", 0.3198, 0.1931, 0.1723], ["H", "2i", 0.3393, 0.8742, 0.4252], ["H", "2i", 0.3132, 0.293, 0.8974], ["H", "2i", 0.3393, 0.8782, 0.6265], ["H", "2i", 0.3814, 0.4043, 0.5348], ["H", "2i", 0.4048, 0.0656, 0.8002], ["H", "2i", 0.4481, 0.7608, 0.9699], ["H", "2i", 0.5105, 0.5276, 0.6731], ["O", "2i", 0.4129, 0.4714, 0.7319], ["O", "2i", 0.4048, 0.9165, 0.674], ["N", "2i", 0.1132, 0.805, 0.5981], ["N", "2i", 0.2521, 0.3814, 0.3771]], "relaxed_in": "r²SCAN+rVV10", "starting_structure": "a measured one from the Crystallography Open Database"}, "values": {"host_band_gap_eV": 2.61, "stable_charges": [0], "transition_levels": []}, "ground_state": {"method": "r²SCAN+rVV10", "program": "our DFT code", "energy_above_hull_meV_per_atom": 206, "magnetic_order": "none"}, "notes_on_the_results": {"notes": ["Charges from +2 to −2 were calculated, in a supercell of 152 atoms whose images lie 9.7 Å apart. There, at one mean-value k-point, away from Γ, VASP relaxed eight defect structures with PBEsol, and then, with r²SCAN+rVV10, the best at each charge that the defect held. A relaxation stops, often at its first step in the second functional, once it is predicted to gain under 4 meV more in the first or 8 meV in the second, and that gain is counted. One that runs out of steps may have up to 50 meV left. The size correction (after Kumagai and Oba) uses a static permittivity of 2.7 to 4.7 by axis. Of two sites it is on the one that is lowest at a charge of 0, by 0.01 eV in PBEsol. Its other charges were started only there, and on another site its levels may differ.", "The defect is neutral at every Fermi level, with no level found in the gap. No positive state was found to be stable in the gap. No negative state was found to be stable in the gap.", "Counting from the valence-band top, the study from r²SCAN+rVV10's energies, in the same gap, has no level in the gap.", "At a charge of 0, one H atom nearby moves 1.2 Å, into the empty site, and then has 1 C at 1.08 Å.", "HSE06 often makes so wide a gap too narrow, by a few tenths of an eV or, in the widest, by over 2 eV, so levels may lie further from one edge or both than is given, and one just inside the true gap may be missed.", "The remaining notes are on the crystal's structure and ground state.", "In our tests on crystals of molecules, so narrow a gap in r²SCAN+rVV10 was typically 25 to 40% narrower than HSE06's, which may itself be too narrow."]}, "run_times": {"this_property": ["Our DFT code, r²SCAN single point, 2 runs (76 atoms): 13 s (18 k-points) and 25 s (64 k-points) on 16 vCPUs (Intel Xeon).", "Our DFT code, r²SCAN single point with band energies, 3 runs (76 atoms): from 19 s (30 k-points, bands at 4 k-points) to 38 s (18 k-points, bands at 70 k-points) on 16 vCPUs (Intel Xeon), summing to 79 s.", "Our DFT code, HSE06 single point with band energies (76 atoms, 18 k-points, bands at 4 k-points): 6.3 min on 32 vCPUs (Intel Xeon).", "Our DFT code, r²SCAN DFPT Γ-point phonons, permittivity and Born charges with their ground state (76 atoms, 24 k-points, further k-points of its own for the field's response): 4.9 min on 16 vCPUs (Intel Xeon).", "pydefect, finite-size charge corrections, 6 runs: 2 to 3 s each on 4 vCPUs (Intel Xeon), summing to 13 s.", "Its runs, timed or not, include those on the perfect crystal, and the semilocal search for the defect's structures."]}}